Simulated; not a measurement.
{"formula": "CoSbSe3", "space_group": "Pnma", "property": "relaxed structure and formation energy", "method": {"name": "r²SCAN+rVV10", "program": "dft"}, "notes": ["A learned potential took the relaxation's first steps, and DFT finished it. No distortion of lower symmetry was looked for, except any that an order of spins or orbitals brings, so the crystal may be unstable against one.", "The values with spin–orbit coupling rest on a further run, with no atom moved. All the others leave it out.", "The hull is built from a list of measured and predicted phases of these elements, in the same method. Most of those were relaxed by a learned potential and then loosely by DFT, which in a few left the potential's cell as it was.", "In our tests the cohesive energies of 22 transition metals missed by 0.4 eV per atom on average, and a compound carries its elements' errors in proportion.", "A label such as Se1 counts that element's sites, in the structure's order.", "Our list of phases has no other structure of this formula, so none was compared."], "caution": "Some of these results are doubtful; see the notes after them.", "values": {"formation_energy_eV_per_atom": -0.305, "energy_above_hull_meV_per_atom": 24, "cohesive_energy_eV_per_atom": 3.48, "band_gap_eV": 0.34, "gap_is_direct": false, "least_direct_gap_eV": 0.69, "density_g_per_cm3": 6.51, "volume_Å3_per_atom": 21.31, "magnetic_order": "none", "formation_energy_with_spin_orbit_eV_per_atom": -0.301, "band_gap_with_spin_orbit_eV": 0.32, "least_direct_gap_with_spin_orbit_eV": 0.67, "dimensions_of_bonding": 3, "is_polar": false, "nearest_neighbours_Å": {"Co–Se": 2.36, "Sb–Se": 2.65}, "neighbours": {"Co": "6 Se at 2.36 to 2.44 Å [CoSe₆ octahedron, angles 81 to 100°]", "Sb": "6 Se (3 at 2.65 to 2.72 and 3 at 3.09 to 3.22 Å) [2 more Se at 3.61 Å]", "Se1": "2 Co at 2.44 Å (98° apart) and 3 Sb (1 at 2.72 and 2 at 3.22 Å)", "Se2": "1 Co at 2.39 Å and 2 Sb at 2.65 Å", "Se3": "3 Co (1 at 2.36 and 2 at 2.41 Å) and 1 Sb at 3.09 Å"}, "shortest_distances_of_other_pairs_Å": {"Co–Co": 3.58, "Sb–Sb": 3.7, "Co–Sb": 3.77}, "lowest_mixture_of_other_formulas": [{"formula": "CoSe2", "space_group": "Pnnm", "share_of_atoms": 0.48, "formation_energy_eV_per_atom": -0.363, "structure_is_from": "the Materials Project"}, {"formula": "Sb2Se3", "space_group": "Pnma", "share_of_atoms": 0.4, "formation_energy_eV_per_atom": -0.289, "structure_is_from": "the Materials Project"}, {"formula": "CoSbSe", "space_group": "Pmn2_1", "share_of_atoms": 0.12, "formation_energy_eV_per_atom": -0.326, "structure_is_by_analogy": true}], "energy_above_that_mixture_meV_per_atom": 24}, "structure": {"cell": {"a": 8.861, "b": 3.696, "c": 13.015}, "sites": [["Co", "4c", 0.1591, 0.25, 0.0458], ["Sb", "4c", 0.0137, 0.25, 0.6642], ["Se", "4c", 0.1811, 0.25, 0.489], ["Se", "4c", 0.2828, 0.25, 0.2089], ["Se", "4c", 0.4979, 0.25, 0.5988]], "relaxed_in": "r²SCAN+rVV10", "before_relaxation": {"source": "a calculated one from the Alexandria database", "space_group": "Pnma", "cell": {"a": 8.957, "b": 3.742, "c": 13.126}, "sites": [["Co", "4c", 0.1602, 0.25, 0.0445], ["Sb", "4c", 0.009, 0.25, 0.6642], ["Se", "4c", 0.182, 0.25, 0.4896], ["Se", "4c", 0.2845, 0.25, 0.206], ["Se", "4c", 0.4948, 0.25, 0.5966]]}}, "notes_on_the_results": {"notes": ["With a gap as narrow as this crystal's, r²SCAN+rVV10 can put the wrong valley lowest, as it does in Ge.", "Through its 6 Se, Co shares edges with 4 Co and 3 Sb, and corners with 5 Sb. Through its 6 Se, Sb shares edges with 3 Co and 4 Sb, and corners with 5 Co.", "The formation energy is relative to ferromagnetic fcc Co (lower in r²SCAN+rVV10 than its usual form), rhombohedral Sb and trigonal Se.", "No lower state came from starting with parallel or opposed spins.", "The band gap is indirect, from Γ to the zone-boundary point k = (0, 0.5, 0.5). The least direct gap lies at a point near k = (0, 0, 0.27). Here k is in the reciprocal axes of the conventional cell.", "In r²SCAN+rVV10, a gap as narrow as this crystal's is often half the real one, or less."], "on_the_method": {"known_error": "On compounds with a large volume per atom in our tests, it missed measured formation enthalpies by 0.06 eV per atom and volumes by 1.7% on average. Its competing phases and elements may have used any of our builds. Put on one zero, their energies agreed within 0.13 meV per atom in nine of ten, but about one magnetic run in fifty ended in another state."}}, "run_times": {"relaxation_and_ground_state": ["The learned potential PET-OMat, first guess at the structure, which DFT may not use (20 atoms): 13 s on 4 vCPUs (AMD EPYC).", "r²SCAN+rVV10 single point, 3 runs (20 atoms): from 9 s (36 k-points, light settings) to 19 s (20 k-points, spin-polarised) on 4 vCPUs (AMD EPYC), summing to 39 s.", "r²SCAN+rVV10 single point, 8 runs: from 8 s (20 atoms, 36 k-points, spin-polarised, light settings) to 72 s (20 atoms, 72 k-points, spin-polarised, light settings) on 16 vCPUs, summing to 3.3 min.", "r²SCAN+rVV10 relaxation, 2 runs (20 atoms): 12 s (48 k-points, 9 steps) and 14 s (84 k-points, 2 steps) on 16 vCPUs.", "r²SCAN+rVV10 single point with band energies, 4 runs (20 atoms, 60 k-points): from 8 s (bands at 7 k-points) to 20 s (bands at 88 k-points) on 16 vCPUs, summing to 48 s.", "r²SCAN+rVV10+SOC single point with band energies (20 atoms, 36 k-points, bands at 15 k-points): 38 s on 16 vCPUs (Intel Xeon).", "Together these used 86 vCPU-minutes."]}}